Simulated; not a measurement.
{"material": "IrSi on GaP(001)", "family": "semiconductors under one contact", "design": {"semiconductor": "GaP", "face": "(001)", "contact": "IrSi"}, "name": "IrSi on GaP(001)", "semiconductor": "GaP", "semiconductor_face": "(001)", "contact": "IrSi", "contact_structure": "MnP type", "contact_space_group": "Pnma", "spin": "none, so any magnetic order is left out", "terminating_element": null, "segregated_element": null, "method": "Periodic cells of alternating semiconductor and contact, each with two interfaces and its own orientation of the contact, which takes the strain. The learned potential PET-MAD chose each cell's endings and arrangement. Our DFT code then relaxed all but the semiconductor's middle in r²SCAN (PAW, 480 eV). A barrier joins r²SCAN's Fermi level to the bulk's HSE06 band edges through the electrostatic potential in that middle, with spin–orbit coupling in the valence edge. It and the interface energy are means of the cell's two interfaces. The interface energy is against the bulk semiconductor and the strained contact, whose strain energy is the learned potential's, at the chemical potentials given, and against the pure element for any added atoms. A relaxation has settled once its forces are under 0.12 eV/Å and the next step promises under 0.03 eV, or once they are under 0.35 eV/Å and two steps have gained under 0.03 eV.", "check_against_measurements": {"summary": "The calculated electron barriers were compared with 84 published values, for cleanly laid metals and a few silicides on 16 semiconductors, and their difference between two semiconductors under one contact was 0.42 eV off (root mean square), or 0.38 eV without two partly finished cases. Diamond, SiC, GaN and ZnO were then set aside, as their barriers had been 0.6 to 1.2 eV off in separate checks of changing the contact, and on the other eleven it was 0.30 eV off, against 0.58 eV for predicting none, with barriers that were 0.16 eV too low on average, and nearly 0.4 eV on ZnS, ZnTe and CdTe. The difference between two contacts on one III–V crystal was worse than predicting none, and so was that between two nitrides or other such compounds on Si or Ge. On Ge, counting a later comparison, six of the seven contacts that were calculated under 0.35 eV measure 0.49 to 0.60. The ordered alloys, InAs, GaSb, AlSb, AlP, BP, BAs, BeTe, CdSe, the polar faces of CdS, compound contacts on any of these but Si and Ge, hole barriers, interface energies and the effect of changing the face are unchecked.", "properties": {"electron barrier": {"bar": "missed, with an error in a change of 0.42 eV, against a bar of 0.40 and 1.50 for predicting no change, once two partly finished cases are counted", "least_change_taken_as_resolved": "0.45 eV"}}, "failed": {"a barrier's change between two contacts on one III–V crystal": "an error in a change of 0.22 eV, against a bar of 0.40 and 0.17 for predicting no change", "a barrier's change between two nitrides or other such compounds on Si or Ge": "an error in a change of 0.36 eV, against a bar of 0.40 and 0.26 for predicting no change"}}, "notes": ["every interface is clean and at 0 K; the search lets the outer 3 to 4 Å of each crystal mix, which for a reactive metal can take up most or all of the contact, as that may be only 11 Å thick", "the search is short and can miss the lowest arrangement, and the barriers have no image lowering or band bending", "the k-mesh is shifted to leave out the zone's centre, so states at a band's very edge aren't sampled; a negative barrier means that the Fermi level lies in the band, and its size is rough", "VASP supplied the band edges' small steps from the k-mesh to the true extrema, and the spin–orbit shift"], "caution": "Some of these results are doubtful; see the notes after them.", "electron_barrier_eV": 1.27, "hole_barrier_eV": 0.96, "hse06_band_gap_eV": 2.23, "interface_energy_J_per_m2": 1.57, "values_are": "means over the cells", "cells_without_a_result": 0, "barrier_standard_error_eV": 0.08, "barrier_standard_error_is": "from these cells' scatter", "chemical_potentials_against_the_elements_eV": {"Ga": -0.53, "P": -0.53, "Ir": -0.73, "Si": -0.73}, "cells": [{"contact_face": "(001)", "contact_strains_percent": [0.5, -1.7], "area_angstrom2": 89.1, "formula": "Ga48Ir48P54Si40", "electron_barrier_eV": 1.06, "hole_barrier_eV": 1.17, "interface_energy_J_per_m2": 1.64, "rough_electron_barriers_at_the_semiconductors_upper_and_lower_faces_from_the_field_in_its_middle_eV": [1.23, 0.9], "k_mesh": [6, 2, 1], "largest_force_eV_per_angstrom": 0.113, "relaxation_settled": true, "thickest_mixed_layer_angstrom": 0.0, "contact_atoms": 88, "contact_atoms_over_3.6_angstrom_from_the_semiconductors": 52, "structure_from_the_learned_potential": {"lattice_angstrom": [[3.854, 3.854, 0.0], [-11.561, 11.561, 0.0], [2.604, -3.403, 37.413]], "species": ["Ir", "Ir", "Ir", "Ir", "Ir", "Si", "Si", "Si", "Si", "Si", "Si", "Si", "Si", "Si", "Si", "Ir", "Ir", "Ir", "Ir", "Ir", "Ir", "Ir", "Ir", "Ir", "P", "P", "P", "P", "P", "P", "Ga", "Ga", "Ga", "Ga", "Ga", "Ga", "P", "P", "P", "P", "P", "P", "Ga", "Ga", "Ga", "Ga", "Ga", "Ga", "P", "P", "P", "P", "P", "P", "Ga", "Ga", "Ga", "Ga", "Ga", "Ga", "P", "P", "P", "P", "P", "P", "Ga", "Ga", "Ga", "Ga", "Ga", "Ga", "P", "P", "P", "P", "P", "P", "Ga", "Ga", "Ga", "Ga", "Ga", "Ga", "P", "P", "P", "P", "P", "P", "Ga", "Ga", "Ga", "Ga", "Ga", "Ga", "P", "P", "P", "P", "P", "P", "Ga", "Ga", "Ga", "Ga", "Ga", "Ga", "P", "P", "P", "P", "P", "P", "Ga", "Ga", "Ga", "Ga", "Ga", "Ga", "P", "P", "P", "P", "P", "P", "Ir", "Ir", "Ir", "Ir", "Ir", "Ir", "Ir", "Ir", "Ir", "Si", "Si", "Si", "Si", "Si", "Si", "Si", "Si", "Si", "Si", "Ir", "Ir", "Ir", "Ir", "Ir", "Ir", "Ir", "Ir", "Ir", "Ir", "Si", "Si", "Si", "Si", "Si", "Si", "Si", "Si", "Si", "Si", "Ir", "Ir", "Ir", "Ir", "Ir", "Ir", "Ir", "Ir", "Ir", "Ir", "Si", "Si", "Si", "Si", "Si", "Si", "Si", "Si", "Si", "Si", "Ir", "Ir", "Ir", "Ir", "Ir"], "cartesian_positions_angstrom": [[0.772, 3.118, -14.797], [-8.513, 12.46, -14.697], [-1.493, 5.328, -14.594], [-6.405, 10.224, -14.528], [-3.814, 7.606, -14.5], [-4.102, 9.933, -13.874], [3.128, 3.238, -13.831], [-1.426, 7.777, -13.723], [0.881, 5.388, -13.73], [-6.171, 12.568, -13.683], [-0.422, 1.895, -13.169], [-7.528, 8.784, -12.929], [-9.694, 11.322, -12.973], [-5.138, 6.582, -12.789], [-2.687, 4.053, -12.763], [-5.288, 8.855, -12.136], [-2.509, 6.355, -12.061], [1.88, 2.093, -12.165], [-0.258, 4.129, -12.012], [-7.504, 11.696, -11.913], [0.013, 0.104, -11.592], [-9.217, 9.569, -11.484], [-0.911, 8.544, -11.428], [-2.112, 2.098, -11.452], [-3.436, 8.289, -10.815], [-6.958, 9.848, -10.74], [-0.504, 6.119, -10.678], [0.152, 2.303, -10.53], [-7.871, 13.458, -10.502], [-3.656, 6.178, -9.966], [-2.033, 9.394, -9.048], [-5.817, 13.479, -9.011], [-1.935, 1.942, -8.977], [-9.638, 13.507, -8.837], [-1.734, 5.774, -8.668], [-6.126, 9.645, -8.621], [-5.851, 7.588, -7.612], [-9.661, 11.522, -7.545], [1.949, 3.909, -7.528], [-5.789, 11.619, -7.485], [-1.889, 3.787, -7.48], [-1.872, 7.728, -7.402], [-7.707, 7.698, -6.116], [-7.751, 11.571, -6.124], [0.057, 7.721, -6.084], [-3.882, 7.694, -6.154], [0.006, 0.006, -6.131], [0.038, 3.848, -6.12], [-7.708, 9.634, -4.769], [-7.708, 13.488, -4.769], [-3.854, 5.781, -4.769], [-3.854, 9.634, -4.769], [0.0, 1.927, -4.769], [0.0, 5.781, -4.769], [-5.781, 5.781, -3.406], [-5.781, 9.634, -3.406], [1.927, 5.781, -3.406], [-1.927, 5.781, -3.406], [-9.634, 9.634, -3.406], [1.927, 1.927, -3.406], [-5.781, 7.708, -2.044], [-5.781, 11.561, -2.044], [-1.927, 3.854, -2.044], [-1.927, 7.708, -2.044], [-9.634, 11.561, -2.044], [1.927, 3.854, -2.044], [0.0, 7.708, -0.681], [-3.854, 7.708, -0.681], [0.0, 0.0, -0.681], [0.0, 3.854, -0.681], [-3.854, 11.561, -0.681], [-7.708, 11.561, -0.681], [-3.854, 5.781, 0.681], [-3.854, 9.634, 0.681], [0.0, 1.927, 0.681], [0.0, 5.781, 0.681], [-7.708, 9.634, 0.681], [-7.708, 13.488, 0.681], [1.927, 5.781, 2.044], [-1.927, 5.781, 2.044], [-9.634, 9.634, 2.044], [1.927, 1.927, 2.044], [-5.781, 5.781, 2.044], [-5.781, 9.634, 2.044], [-1.927, 3.854, 3.406], [-1.927, 7.708, 3.406], [-9.634, 11.561, 3.406], [1.927, 3.854, 3.406], [-5.781, 7.708, 3.406], [-5.781, 11.561, 3.406], [0.0, 0.0, 4.769], [0.0, 3.854, 4.769], [-3.854, 11.561, 4.769], [-7.708, 11.561, 4.769], [0.0, 7.708, 4.769], [-3.854, 7.708, 4.769], [-0.024, 1.919, 6.167], [-0.049, 5.785, 6.148], [-7.702, 9.643, 6.131], [-7.709, 13.488, 6.142], [-3.844, 5.765, 6.124], [-3.804, 9.638, 6.098], [-5.722, 9.686, 7.409], [-1.898, 9.6, 7.476], [-9.631, 9.68, 7.502], [-1.992, 1.955, 7.508], [-9.63, 13.45, 7.524], [-1.971, 5.761, 7.545], [-5.616, 7.746, 8.721], [1.806, 3.859, 8.844], [-5.719, 11.572, 8.858], [-9.527, 11.537, 8.939], [-1.985, 7.698, 8.931], [-2.037, 3.849, 8.964], [-7.536, 7.816, 9.955], [3.797, 3.882, 10.056], [-0.082, 3.825, 10.296], [-3.862, 7.792, 10.37], [-0.134, 7.612, 10.393], [-7.508, 11.234, 10.44], [-7.777, 13.461, 11.346], [-0.1, 5.692, 11.93], [-0.049, 1.194, 12.115], [-6.873, 7.84, 12.136], [-4.549, 5.273, 12.205], [-9.682, 9.851, 12.433], [-4.528, 7.564, 12.661], [-7.344, 10.103, 12.663], [-0.392, 3.376, 12.753], [-9.312, 12.331, 12.844], [-2.343, 5.538, 12.912], [1.686, 5.175, 13.369], [-2.676, 9.639, 13.36], [-7.662, 14.609, 13.542], [-5.04, 11.835, 13.508], [-5.193, 9.508, 14.026], [1.553, 2.816, 14.108], [-2.705, 7.366, 14.261], [-7.426, 11.941, 14.255], [-0.58, 5.124, 14.435], [-3.155, 4.743, 14.993], [-0.994, 2.586, 15.022], [-5.317, 6.969, 15.018], [-7.745, 9.341, 15.082], [-10.121, 11.82, 15.175], [0.595, 6.382, 16.0], [-1.523, 8.491, 15.955], [-6.325, 13.206, 15.928], [2.76, 4.101, 15.968], [-3.875, 10.702, 15.911], [-3.482, 6.589, 16.564], [-5.826, 8.83, 16.336], [-8.212, 11.243, 16.455], [0.856, 2.168, 16.406], [-1.327, 4.43, 16.64], [-3.45, 8.95, 17.385], [-5.756, 11.306, 17.238], [-8.218, 13.734, 17.272], [1.015, 4.464, 17.492], [-1.206, 6.725, 17.567], [-4.739, 5.413, 18.264], [-7.074, 7.675, 18.1], [-9.461, 10.07, 18.18], [-0.271, 0.87, 18.163], [-2.505, 3.155, 18.338], [-4.741, 7.8, 19.055], [-6.98, 10.083, 18.965], [-9.444, 12.527, 18.985], [-0.132, 3.178, 19.167], [-2.407, 5.516, 19.292], [-2.793, 9.708, 19.636], [-5.071, 12.029, 19.503], [-7.493, 14.427, 19.564], [1.779, 5.118, 19.764], [-0.492, 7.456, 19.766], [-2.942, 7.39, 20.597], [-5.174, 9.697, 20.456], [-7.508, 11.994, 20.309], [1.76, 2.726, 20.586], [-0.556, 5.018, 20.668], [-5.505, 7.163, 21.281], [-7.738, 9.424, 21.188], [-10.068, 11.734, 21.24], [-0.784, 2.401, 21.427], [-3.143, 4.84, 21.572], [-1.722, 8.6, 22.309], [-3.98, 10.953, 22.174], [-6.273, 13.196, 22.083], [3.034, 3.86, 22.334], [0.567, 6.295, 22.429]]}, "structure_relaxed_in_r2scan": {"lattice_angstrom": [[3.854, 3.854, 0.0], [-11.561, 11.561, 0.0], [2.672, -3.709, 37.374]], "species": ["Ir", "Ir", "Ir", "Ir", "Ir", "Si", "Si", "Si", "Si", "Si", "Si", "Si", "Si", "Si", "Si", "Ir", "Ir", "Ir", "Ir", "Ir", "Ir", "Ir", "Ir", "Ir", "P", "P", "P", "P", "P", "P", "Ga", "Ga", "Ga", "Ga", "Ga", "Ga", "P", "P", "P", "P", "P", "P", "Ga", "Ga", "Ga", "Ga", "Ga", "Ga", "P", "P", "P", "P", "P", "P", "Ga", "Ga", "Ga", "Ga", "Ga", "Ga", "P", "P", "P", "P", "P", "P", "Ga", "Ga", "Ga", "Ga", "Ga", "Ga", "P", "P", "P", "P", "P", "P", "Ga", "Ga", "Ga", "Ga", "Ga", "Ga", "P", "P", "P", "P", "P", "P", "Ga", "Ga", "Ga", "Ga", "Ga", "Ga", "P", "P", "P", "P", "P", "P", "Ga", "Ga", "Ga", "Ga", "Ga", "Ga", "P", "P", "P", "P", "P", "P", "Ga", "Ga", "Ga", "Ga", "Ga", "Ga", "P", "P", "P", "P", "P", "P", "Ir", "Ir", "Ir", "Ir", "Ir", "Ir", "Ir", "Ir", "Ir", "Si", "Si", "Si", "Si", "Si", "Si", "Si", "Si", "Si", "Si", "Ir", "Ir", "Ir", "Ir", "Ir", "Ir", "Ir", "Ir", "Ir", "Ir", "Si", "Si", "Si", "Si", "Si", "Si", "Si", "Si", "Si", "Si", "Ir", "Ir", "Ir", "Ir", "Ir", "Ir", "Ir", "Ir", "Ir", "Ir", "Si", "Si", "Si", "Si", "Si", "Si", "Si", "Si", "Si", "Si", "Ir", "Ir", "Ir", "Ir", "Ir"], "cartesian_positions_angstrom": [[0.68, 3.246, -14.831], [-8.536, 12.499, -14.728], [-1.497, 5.494, -14.561], [-6.461, 10.289, -14.505], [-3.857, 7.718, -14.439], [-4.147, 10.05, -13.749], [3.065, 3.32, -13.945], [-1.425, 7.918, -13.756], [0.846, 5.527, -13.729], [-6.222, 12.635, -13.652], [-0.516, 1.986, -13.199], [-7.614, 8.897, -12.888], [-9.776, 11.348, -13.017], [-5.154, 6.626, -12.736], [-2.612, 4.201, -12.867], [-5.395, 8.931, -12.052], [-2.494, 6.678, -12.004], [1.837, 2.127, -12.281], [-0.222, 4.154, -12.054], [-7.577, 11.693, -11.963], [-0.085, 0.202, -11.642], [-9.347, 9.636, -11.434], [-0.591, 8.556, -11.501], [-2.219, 2.285, -11.436], [-3.641, 8.3, -10.677], [-7.123, 9.895, -10.667], [-0.608, 6.034, -10.714], [0.159, 2.306, -10.545], [-7.996, 13.516, -10.626], [-3.733, 6.201, -9.915], [-2.058, 9.364, -9.09], [-5.743, 13.48, -8.978], [-1.906, 1.966, -8.979], [-9.63, 13.53, -8.861], [-1.791, 5.784, -8.681], [-6.192, 9.608, -8.597], [-5.866, 7.553, -7.602], [-9.657, 11.549, -7.55], [1.949, 3.915, -7.536], [-5.799, 11.598, -7.478], [-1.883, 3.809, -7.474], [-1.867, 7.724, -7.404], [-7.718, 7.696, -6.117], [-7.754, 11.57, -6.128], [0.057, 7.719, -6.091], [-3.885, 7.689, -6.17], [0.003, 0.007, -6.14], [0.044, 3.851, -6.127], [-7.708, 9.634, -4.769], [-7.708, 13.488, -4.769], [-3.854, 5.781, -4.769], [-3.854, 9.634, -4.769], [0.0, 1.927, -4.769], [0.0, 5.781, -4.769], [-5.781, 5.781, -3.406], [-5.781, 9.634, -3.406], [1.927, 5.781, -3.406], [-1.927, 5.781, -3.406], [-9.634, 9.634, -3.406], [1.927, 1.927, -3.406], [-5.781, 7.708, -2.044], [-5.781, 11.561, -2.044], [-1.927, 3.854, -2.044], [-1.927, 7.708, -2.044], [-9.634, 11.561, -2.044], [1.927, 3.854, -2.044], [0.0, 7.708, -0.681], [-3.854, 7.708, -0.681], [0.0, 0.0, -0.681], [0.0, 3.854, -0.681], [-3.854, 11.561, -0.681], [-7.708, 11.561, -0.681], [-3.854, 5.781, 0.681], [-3.854, 9.634, 0.681], [0.0, 1.927, 0.681], [0.0, 5.781, 0.681], [-7.708, 9.634, 0.681], [-7.708, 13.488, 0.681], [1.927, 5.781, 2.044], [-1.927, 5.781, 2.044], [-9.634, 9.634, 2.044], [1.927, 1.927, 2.044], [-5.781, 5.781, 2.044], [-5.781, 9.634, 2.044], [-1.927, 3.854, 3.406], [-1.927, 7.708, 3.406], [-9.634, 11.561, 3.406], [1.927, 3.854, 3.406], [-5.781, 7.708, 3.406], [-5.781, 11.561, 3.406], [0.0, 0.0, 4.769], [0.0, 3.854, 4.769], [-3.854, 11.561, 4.769], [-7.708, 11.561, 4.769], [0.0, 7.708, 4.769], [-3.854, 7.708, 4.769], [-0.033, 1.916, 6.141], [-0.059, 5.782, 6.149], [-7.689, 9.645, 6.131], [-7.72, 13.487, 6.118], [-3.855, 5.773, 6.146], [-3.788, 9.643, 6.1], [-5.696, 9.707, 7.423], [-1.909, 9.629, 7.534], [-9.649, 9.631, 7.478], [-1.989, 1.926, 7.491], [-9.645, 13.421, 7.485], [-1.977, 5.772, 7.568], [-5.649, 7.796, 8.742], [1.825, 3.814, 8.804], [-5.711, 11.583, 8.877], [-9.548, 11.507, 8.878], [-1.986, 7.703, 8.977], [-2.002, 3.807, 8.943], [-7.548, 8.18, 10.02], [3.813, 3.705, 9.993], [-0.045, 3.692, 10.265], [-3.914, 7.828, 10.397], [-0.067, 7.502, 10.362], [-7.568, 11.045, 10.325], [-7.747, 13.302, 11.308], [-0.078, 5.562, 11.892], [-0.188, 0.964, 12.028], [-6.971, 7.479, 12.115], [-4.497, 5.122, 12.226], [-9.696, 9.563, 12.422], [-4.564, 7.417, 12.686], [-7.428, 9.895, 12.636], [-0.177, 3.153, 12.724], [-9.316, 12.481, 12.898], [-2.275, 5.313, 12.847], [1.731, 5.059, 13.344], [-2.616, 9.39, 13.32], [-7.517, 14.535, 13.49], [-5.068, 11.567, 13.458], [-5.231, 9.284, 14.073], [1.642, 2.736, 14.248], [-2.731, 7.13, 14.244], [-7.501, 11.705, 14.224], [-0.524, 4.92, 14.383], [-3.133, 4.49, 14.918], [-0.91, 2.444, 14.979], [-5.312, 6.746, 15.05], [-7.804, 9.092, 15.075], [-10.107, 11.692, 15.229], [0.67, 6.163, 15.973], [-1.468, 8.231, 15.921], [-6.349, 13.01, 15.87], [2.807, 4.004, 15.94], [-3.861, 10.484, 15.854], [-3.408, 6.318, 16.516], [-5.851, 8.639, 16.331], [-8.196, 11.013, 16.437], [0.872, 2.06, 16.489], [-1.29, 4.252, 16.601], [-3.428, 8.718, 17.329], [-5.754, 11.103, 17.209], [-8.215, 13.566, 17.254], [1.049, 4.29, 17.527], [-1.158, 6.514, 17.566], [-4.726, 5.172, 18.209], [-7.073, 7.436, 18.064], [-9.43, 9.846, 18.153], [-0.263, 0.686, 18.18], [-2.506, 2.976, 18.312], [-4.694, 7.519, 18.994], [-6.947, 9.823, 18.908], [-9.483, 12.375, 18.944], [-0.146, 3.011, 19.184], [-2.402, 5.294, 19.242], [-2.77, 9.447, 19.595], [-5.057, 11.787, 19.485], [-7.463, 14.209, 19.51], [1.764, 4.956, 19.761], [-0.504, 7.247, 19.779], [-2.914, 7.158, 20.608], [-5.154, 9.44, 20.414], [-7.513, 11.76, 20.239], [1.781, 2.572, 20.545], [-0.565, 4.838, 20.692], [-5.471, 6.91, 21.225], [-7.72, 9.21, 21.161], [-10.051, 11.557, 21.166], [-0.777, 2.224, 21.43], [-3.118, 4.63, 21.549], [-1.703, 8.362, 22.315], [-3.909, 10.672, 22.121], [-6.304, 13.029, 22.014], [3.102, 3.7, 22.222], [0.554, 6.129, 22.436]]}}, {"contact_face": "(001)", "contact_strains_percent": [1.9, -3.0], "area_angstrom2": 89.1, "formula": "Ga49Ir40P56Si33", "electron_barrier_eV": 1.36, "hole_barrier_eV": 0.88, "interface_energy_J_per_m2": 1.59, "rough_electron_barriers_at_the_semiconductors_upper_and_lower_faces_from_the_field_in_its_middle_eV": [1.49, 1.23], "k_mesh": [4, 4, 1], "largest_force_eV_per_angstrom": 0.116, "relaxation_settled": true, "thickest_mixed_layer_angstrom": 0.6, "contact_atoms": 73, "contact_atoms_over_3.6_angstrom_from_the_semiconductors": 35, "structure_from_the_learned_potential": {"lattice_angstrom": [[3.854, 7.707, 0.0], [-7.707, 7.707, 0.0], [3.461, 1.732, 35.26]], "species": ["Ir", "Ir", "Ir", "Ir", "Ir", "Si", "Si", "Si", "Si", "Si", "Si", "Si", "Si", "Si", "Si", "Ir", "Ir", "Ir", "Ir", "Ir", "Ir", "Ir", "Ir", "Ir", "Ir", "P", "P", "P", "P", "P", "P", "P", "Ga", "Ga", "Ga", "Ga", "Ga", "Ga", "Ga", "P", "P", "P", "P", "P", "P", "Ga", "Ga", "Ga", "Ga", "Ga", "Ga", "P", "P", "P", "P", "P", "P", "Ga", "Ga", "Ga", "Ga", "Ga", "Ga", "P", "P", "P", "P", "P", "P", "Ga", "Ga", "Ga", "Ga", "Ga", "Ga", "P", "P", "P", "P", "P", "P", "Ga", "Ga", "Ga", "Ga", "Ga", "Ga", "P", "P", "P", "P", "P", "P", "Ga", "Ga", "Ga", "Ga", "Ga", "Ga", "P", "P", "P", "P", "P", "P", "Ga", "Ga", "Ga", "Ga", "Ga", "Ga", "P", "P", "P", "P", "P", "P", "Ga", "Ga", "Ga", "Ga", "Ga", "Ga", "P", "P", "P", "P", "P", "Si", "Si", "P", "Si", "P", "Ir", "Ir", "Ir", "Ir", "Ir", "Ir", "Ir", "Ir", "Ir", "Ir", "Si", "Si", "Si", "Si", "Si", "Si", "Si", "Si", "Si", "Si", "Ir", "Ir", "Ir", "Ir", "Ir", "Ir", "Ir", "Ir", "Ir", "Ir", "Si", "Si", "Si", "Si", "Si", "Si", "Si", "Si", "Si", "Si", "Ir", "Ir", "Ir", "Ir", "Ir"], "cartesian_positions_angstrom": [[-3.112, 8.309, -14.929], [-1.582, 2.044, -14.832], [3.066, 6.797, -14.765], [-3.941, 11.545, -14.701], [-2.317, 5.086, -14.749], [-5.221, 9.374, -13.947], [0.18, 10.846, -13.88], [-4.412, 6.154, -13.877], [1.732, 4.746, -13.744], [0.939, 7.788, -13.791], [-1.479, 8.8, -13.224], [0.09, 2.571, -13.152], [-6.682, 7.278, -12.982], [-2.307, 11.857, -13.013], [-0.669, 5.649, -12.911], [-3.563, 9.684, -12.383], [2.718, 8.377, -12.272], [-2.779, 6.871, -12.36], [-4.225, 13.253, -12.162], [-1.991, 3.458, -12.189], [0.831, 4.21, -11.619], [-0.839, 10.488, -11.661], [-0.155, 7.764, -11.528], [-6.127, 9.198, -11.485], [-5.176, 5.659, -11.385], [-4.613, 11.233, -11.006], [-3.002, 5.082, -10.907], [1.162, 9.493, -10.782], [-4.264, 7.881, -10.809], [0.18, 5.911, -10.176], [-0.153, 0.725, -10.162], [-3.965, 13.96, -9.995], [-1.979, 8.497, -9.974], [-2.364, 11.148, -9.816], [-5.778, 9.712, -8.999], [-1.768, 5.558, -8.904], [-5.744, 5.975, -8.874], [1.882, 5.86, -8.65], [-1.77, 1.778, -8.653], [-1.957, 7.621, -7.673], [-1.954, 11.69, -7.536], [1.924, 3.833, -7.513], [-5.744, 7.848, -7.509], [-1.864, 3.759, -7.452], [1.894, 7.687, -7.256], [0.063, 0.007, -6.081], [0.042, 3.843, -6.088], [-0.125, 7.712, -6.125], [-3.861, 3.839, -6.158], [-3.814, 7.72, -6.176], [-3.846, 11.564, -6.142], [0.0, 1.927, -4.769], [0.0, 5.781, -4.769], [0.0, 9.634, -4.769], [-3.854, 5.781, -4.769], [-3.854, 9.634, -4.769], [-3.854, 13.488, -4.769], [-5.781, 5.781, -3.406], [-5.781, 9.634, -3.406], [1.927, 5.781, -3.406], [-1.927, 1.927, -3.406], [-1.927, 5.781, -3.406], [-1.927, 9.634, -3.406], [-5.781, 7.708, -2.044], [1.927, 3.854, -2.044], [1.927, 7.708, -2.044], [-1.927, 3.854, -2.044], [-1.927, 7.708, -2.044], [-1.927, 11.561, -2.044], [-3.854, 3.854, -0.681], [-3.854, 7.708, -0.681], [-3.854, 11.561, -0.681], [0.0, 0.0, -0.681], [0.0, 3.854, -0.681], [0.0, 7.708, -0.681], [-3.854, 5.781, 0.681], [-3.854, 9.634, 0.681], [-3.854, 13.488, 0.681], [0.0, 1.927, 0.681], [0.0, 5.781, 0.681], [0.0, 9.634, 0.681], [1.927, 9.634, 2.044], [-1.927, 5.781, 2.044], [-1.927, 9.634, 2.044], [-5.781, 5.781, 2.044], [-5.781, 9.634, 2.044], [1.927, 5.781, 2.044], [-1.927, 3.854, 3.406], [-1.927, 7.708, 3.406], [-1.927, 11.561, 3.406], [-5.781, 7.708, 3.406], [1.927, 3.854, 3.406], [1.927, 7.708, 3.406], [0.0, 0.0, 4.769], [0.0, 3.854, 4.769], [0.0, 7.708, 4.769], [-3.854, 3.854, 4.769], [-3.854, 7.708, 4.769], [-3.854, 11.561, 4.769], [0.01, 1.919, 6.132], [-0.024, 5.779, 6.137], [-0.026, 9.625, 6.124], [-3.862, 5.783, 6.1], [-3.838, 9.645, 6.154], [-3.822, 13.491, 6.146], [1.909, 9.604, 7.448], [1.927, 5.811, 7.456], [-1.978, 5.737, 7.488], [-5.726, 5.792, 7.52], [-5.769, 9.632, 7.506], [-1.916, 9.673, 7.55], [-5.748, 11.605, 8.798], [-1.993, 3.773, 8.827], [-2.039, 7.669, 8.831], [1.866, 7.721, 8.856], [-5.804, 7.701, 8.912], [-1.719, 11.622, 8.949], [-0.035, 3.862, 10.069], [-3.751, 11.746, 10.061], [-0.117, 7.597, 10.137], [3.785, 7.757, 10.234], [-3.897, 7.836, 10.292], [0.181, 11.379, 10.549], [-3.673, 9.893, 11.427], [0.129, 2.027, 11.498], [-0.227, 5.729, 11.487], [-3.966, 13.524, 11.604], [-0.447, 9.29, 11.766], [-5.588, 9.854, 12.515], [1.746, 5.376, 12.511], [-3.61, 7.183, 12.631], [-2.719, 4.231, 12.758], [1.232, 8.739, 13.132], [-2.306, 9.189, 13.314], [-1.569, 6.247, 13.458], [-0.977, 2.583, 13.517], [-3.26, 12.462, 13.688], [3.762, 7.517, 13.756], [-4.223, 5.521, 14.174], [-4.992, 8.306, 14.171], [0.216, 10.348, 14.398], [1.734, 3.728, 14.182], [1.103, 6.776, 14.246], [-0.33, 4.728, 14.887], [-1.856, 11.181, 14.997], [-0.905, 8.073, 14.979], [0.561, 1.644, 15.093], [-2.452, 14.1, 15.128], [-3.329, 9.021, 15.7], [-2.559, 5.991, 15.795], [-4.226, 12.011, 15.785], [-1.833, 2.74, 15.933], [2.767, 7.304, 15.87], [-4.69, 7.006, 16.818], [-5.463, 9.895, 16.722], [1.425, 5.26, 16.743], [0.696, 8.429, 16.742], [-0.143, 11.733, 16.82], [-3.545, 13.782, 17.359], [-0.447, 1.36, 17.372], [-1.266, 4.625, 17.2], [-2.003, 7.827, 17.264], [-2.789, 10.788, 17.268], [-6.084, 8.179, 18.341], [0.846, 3.478, 18.193], [0.095, 6.62, 18.202], [-0.638, 9.811, 18.156], [-1.443, 12.924, 18.313], [-3.638, 7.276, 19.002], [-4.43, 10.259, 18.959], [2.418, 5.571, 18.95], [1.671, 8.647, 19.02], [-2.95, 4.199, 19.001], [-2.306, 9.232, 20.004], [-3.16, 12.404, 19.925], [3.79, 7.702, 20.072], [-0.826, 3.057, 19.891], [-1.583, 6.126, 19.874]]}, "structure_relaxed_in_r2scan": {"lattice_angstrom": [[3.854, 7.707, 0.0], [-7.707, 7.707, 0.0], [3.483, 1.761, 35.254]], "species": ["Ir", "Ir", "Ir", "Ir", "Ir", "Si", "Si", "Si", "Si", "Si", "Si", "Si", "Si", "Si", "Si", "Ir", "Ir", "Ir", "Ir", "Ir", "Ir", "Ir", "Ir", "Ir", "Ir", "P", "P", "P", "P", "P", "P", "P", "Ga", "Ga", "Ga", "Ga", "Ga", "Ga", "Ga", "P", "P", "P", "P", "P", "P", "Ga", "Ga", "Ga", "Ga", "Ga", "Ga", "P", "P", "P", "P", "P", "P", "Ga", "Ga", "Ga", "Ga", "Ga", "Ga", "P", "P", "P", "P", "P", "P", "Ga", "Ga", "Ga", "Ga", "Ga", "Ga", "P", "P", "P", "P", "P", "P", "Ga", "Ga", "Ga", "Ga", "Ga", "Ga", "P", "P", "P", "P", "P", "P", "Ga", "Ga", "Ga", "Ga", "Ga", "Ga", "P", "P", "P", "P", "P", "P", "Ga", "Ga", "Ga", "Ga", "Ga", "Ga", "P", "P", "P", "P", "P", "P", "Ga", "Ga", "Ga", "Ga", "Ga", "Ga", "P", "P", "P", "P", "P", "Si", "Si", "P", "Si", "P", "Ir", "Ir", "Ir", "Ir", "Ir", "Ir", "Ir", "Ir", "Ir", "Ir", "Si", "Si", "Si", "Si", "Si", "Si", "Si", "Si", "Si", "Si", "Ir", "Ir", "Ir", "Ir", "Ir", "Ir", "Ir", "Ir", "Ir", "Ir", "Si", "Si", "Si", "Si", "Si", "Si", "Si", "Si", "Si", "Si", "Ir", "Ir", "Ir", "Ir", "Ir"], "cartesian_positions_angstrom": [[-3.141, 8.168, -14.938], [-1.625, 2.081, -14.827], [3.025, 6.817, -14.752], [-3.978, 11.61, -14.69], [-2.359, 5.036, -14.767], [-5.222, 9.382, -14.077], [0.129, 10.782, -13.897], [-4.438, 6.128, -13.899], [1.714, 4.774, -13.709], [0.926, 7.787, -13.795], [-1.515, 8.717, -13.255], [0.056, 2.618, -13.166], [-6.717, 7.305, -13.031], [-2.31, 11.851, -13.02], [-0.686, 5.639, -12.936], [-3.601, 9.669, -12.463], [2.687, 8.424, -12.233], [-2.793, 6.813, -12.349], [-4.213, 13.278, -12.151], [-2.042, 3.478, -12.194], [0.809, 4.209, -11.612], [-0.911, 10.396, -11.695], [-0.148, 7.721, -11.557], [-6.155, 9.187, -11.559], [-5.142, 5.585, -11.341], [-4.612, 11.22, -11.039], [-2.987, 5.078, -10.832], [1.092, 9.51, -10.767], [-4.319, 7.885, -10.865], [0.18, 5.904, -10.126], [-0.131, 0.758, -10.154], [-3.933, 14.014, -9.976], [-2.042, 8.497, -10.054], [-2.362, 11.157, -9.84], [-5.745, 9.708, -9.014], [-1.758, 5.568, -8.87], [-5.744, 5.972, -8.839], [1.923, 5.858, -8.654], [-1.783, 1.793, -8.669], [-1.951, 7.639, -7.694], [-1.945, 11.68, -7.536], [1.927, 3.836, -7.51], [-5.728, 7.856, -7.492], [-1.865, 3.758, -7.444], [1.904, 7.693, -7.265], [0.062, 0.01, -6.086], [0.04, 3.841, -6.091], [-0.119, 7.711, -6.136], [-3.856, 3.837, -6.154], [-3.789, 7.723, -6.177], [-3.839, 11.56, -6.142], [0.0, 1.927, -4.769], [0.0, 5.781, -4.769], [0.0, 9.634, -4.769], [-3.854, 5.781, -4.769], [-3.854, 9.634, -4.769], [-3.854, 13.488, -4.769], [-5.781, 5.781, -3.406], [-5.781, 9.634, -3.406], [1.927, 5.781, -3.406], [-1.927, 1.927, -3.406], [-1.927, 5.781, -3.406], [-1.927, 9.634, -3.406], [-5.781, 7.708, -2.044], [1.927, 3.854, -2.044], [1.927, 7.708, -2.044], [-1.927, 3.854, -2.044], [-1.927, 7.708, -2.044], [-1.927, 11.561, -2.044], [-3.854, 3.854, -0.681], [-3.854, 7.708, -0.681], [-3.854, 11.561, -0.681], [0.0, 0.0, -0.681], [0.0, 3.854, -0.681], [0.0, 7.708, -0.681], [-3.854, 5.781, 0.681], [-3.854, 9.634, 0.681], [-3.854, 13.488, 0.681], [0.0, 1.927, 0.681], [0.0, 5.781, 0.681], [0.0, 9.634, 0.681], [1.927, 9.634, 2.044], [-1.927, 5.781, 2.044], [-1.927, 9.634, 2.044], [-5.781, 5.781, 2.044], [-5.781, 9.634, 2.044], [1.927, 5.781, 2.044], [-1.927, 3.854, 3.406], [-1.927, 7.708, 3.406], [-1.927, 11.561, 3.406], [-5.781, 7.708, 3.406], [1.927, 3.854, 3.406], [1.927, 7.708, 3.406], [0.0, 0.0, 4.769], [0.0, 3.854, 4.769], [0.0, 7.708, 4.769], [-3.854, 3.854, 4.769], [-3.854, 7.708, 4.769], [-3.854, 11.561, 4.769], [0.005, 1.916, 6.131], [-0.029, 5.778, 6.134], [-0.027, 9.624, 6.121], [-3.864, 5.783, 6.099], [-3.841, 9.642, 6.15], [-3.825, 13.491, 6.147], [1.904, 9.6, 7.452], [1.92, 5.802, 7.456], [-1.983, 5.722, 7.49], [-5.728, 5.792, 7.524], [-5.774, 9.619, 7.507], [-1.919, 9.661, 7.549], [-5.762, 11.595, 8.792], [-2.013, 3.764, 8.834], [-2.037, 7.657, 8.825], [1.863, 7.712, 8.858], [-5.801, 7.698, 8.925], [-1.732, 11.616, 8.937], [-0.049, 3.863, 10.064], [-3.762, 11.735, 10.047], [-0.122, 7.575, 10.136], [3.778, 7.74, 10.237], [-3.876, 7.856, 10.308], [0.144, 11.38, 10.558], [-3.662, 9.911, 11.433], [0.133, 2.01, 11.488], [-0.228, 5.712, 11.499], [-3.982, 13.503, 11.588], [-0.471, 9.288, 11.73], [-5.59, 9.832, 12.489], [1.745, 5.366, 12.5], [-3.57, 7.195, 12.663], [-2.738, 4.251, 12.762], [1.206, 8.769, 13.064], [-2.301, 9.224, 13.364], [-1.54, 6.21, 13.52], [-0.997, 2.591, 13.5], [-3.246, 12.477, 13.697], [3.767, 7.567, 13.765], [-4.211, 5.538, 14.209], [-4.968, 8.326, 14.179], [0.23, 10.35, 14.422], [1.764, 3.716, 14.161], [1.116, 6.821, 14.202], [-0.295, 4.71, 14.929], [-1.841, 11.224, 15.024], [-0.929, 8.062, 14.999], [0.579, 1.676, 15.09], [-2.442, 14.144, 15.11], [-3.304, 9.077, 15.713], [-2.51, 6.003, 15.843], [-4.208, 12.034, 15.766], [-1.853, 2.731, 15.957], [2.758, 7.316, 15.833], [-4.658, 7.049, 16.817], [-5.434, 9.936, 16.725], [1.45, 5.275, 16.714], [0.734, 8.402, 16.718], [-0.125, 11.785, 16.839], [-3.524, 13.835, 17.326], [-0.401, 1.349, 17.36], [-1.243, 4.58, 17.242], [-1.987, 7.888, 17.284], [-2.775, 10.869, 17.309], [-6.061, 8.213, 18.341], [0.844, 3.499, 18.186], [0.051, 6.603, 18.172], [-0.616, 9.816, 18.131], [-1.442, 12.96, 18.318], [-3.627, 7.311, 18.995], [-4.417, 10.317, 18.977], [2.425, 5.61, 18.908], [1.689, 8.618, 18.963], [-2.99, 4.182, 19.054], [-2.325, 9.212, 19.967], [-3.18, 12.531, 19.916], [3.781, 7.732, 20.053], [-0.835, 2.997, 19.857], [-1.591, 6.096, 19.875]]}}, {"contact_face": "(110)", "contact_strains_percent": [-2.8, -5.2], "area_angstrom2": 74.3, "formula": "Ga40Ir31P43Si31", "electron_barrier_eV": 1.45, "hole_barrier_eV": 0.79, "interface_energy_J_per_m2": 1.29, "rough_electron_barriers_at_the_semiconductors_upper_and_lower_faces_from_the_field_in_its_middle_eV": [1.63, 1.27], "k_mesh": [4, 4, 1], "largest_force_eV_per_angstrom": 0.096, "relaxation_settled": true, "thickest_mixed_layer_angstrom": 0.0, "contact_atoms": 62, "contact_atoms_over_3.6_angstrom_from_the_semiconductors": 35, "structure_from_the_learned_potential": {"lattice_angstrom": [[3.854, 7.707, 0.0], [-7.707, 3.854, 0.0], [-0.575, 4.825, 34.741]], "species": ["Si", "Si", "Ir", "Ir", "Ir", "Ir", "Si", "Si", "Si", "Si", "Ir", "Ir", "Ir", "Si", "Si", "Si", "Ir", "P", "P", "P", "P", "P", "Ga", "Ga", "Ga", "Ga", "Ga", "P", "P", "P", "P", "P", "Ga", "Ga", "Ga", "Ga", "Ga", "P", "P", "P", "P", "P", "Ga", "Ga", "Ga", "Ga", "Ga", "P", "P", "P", "P", "P", "Ga", "Ga", "Ga", "Ga", "Ga", "P", "P", "P", "P", "P", "Ga", "Ga", "Ga", "Ga", "Ga", "P", "P", "P", "P", "P", "Ga", "Ga", "Ga", "Ga", "Ga", "P", "P", "P", "P", "P", "Ga", "Ga", "Ga", "Ga", "Ga", "P", "P", "P", "P", "P", "Ga", "Ga", "Ga", "Ga", "Ga", "P", "P", "P", "Ir", "Ir", "Ir", "Si", "Si", "Si", "Si", "Ir", "Ir", "Ir", "Ir", "Si", "Si", "Si", "Si", "Ir", "Ir", "Ir", "Ir", "Si", "Si", "Si", "Si", "Ir", "Ir", "Ir", "Ir", "Si", "Si", "Si", "Si", "Ir", "Ir", "Ir", "Ir", "Si", "Si", "Si", "Si", "Ir", "Ir", "Ir", "Ir", "Si", "Si"], "cartesian_positions_angstrom": [[-2.314, 4.674, -13.99], [-4.311, 10.316, -13.994], [-2.348, 2.282, -13.83], [-4.169, 7.96, -13.508], [-0.365, 6.02, -13.501], [-6.208, 3.94, -13.368], [1.23, 4.239, -13.116], [-0.806, 9.773, -12.985], [1.095, 7.924, -12.931], [-4.992, 5.844, -12.711], [0.161, 2.387, -12.392], [-3.494, 4.057, -11.907], [2.111, 6.128, -11.894], [-1.089, 4.317, -11.775], [-3.698, 11.42, -11.499], [-2.968, 7.755, -11.472], [-0.597, 7.844, -11.379], [-3.722, 5.786, -10.322], [-3.866, 2.163, -10.338], [-0.146, 5.824, -10.259], [0.07, 1.695, -10.188], [-3.806, 9.497, -10.202], [-1.957, 1.894, -8.941], [-5.678, 5.776, -8.907], [1.843, 5.704, -8.9], [-1.797, 9.74, -8.818], [-1.953, 5.79, -8.734], [1.903, 7.673, -7.558], [-5.778, 7.672, -7.506], [-1.918, 3.801, -7.487], [-1.928, 7.767, -7.48], [-5.761, 3.916, -7.449], [0.01, 7.707, -6.135], [-3.832, 3.849, -6.112], [-3.852, 7.722, -6.128], [-0.024, 0.004, -6.151], [0.003, 3.843, -6.131], [-3.854, 1.927, -4.769], [-3.854, 5.781, -4.769], [-3.854, 9.634, -4.769], [0.0, 1.927, -4.769], [0.0, 5.781, -4.769], [1.927, 5.781, -3.406], [-1.927, 1.927, -3.406], [-1.927, 5.781, -3.406], [-1.927, 9.634, -3.406], [-5.781, 5.781, -3.406], [1.927, 7.708, -2.044], [-1.927, 3.854, -2.044], [-1.927, 7.708, -2.044], [-5.781, 3.854, -2.044], [1.927, 3.854, -2.044], [-3.854, 7.708, -0.681], [0.0, 0.0, -0.681], [0.0, 3.854, -0.681], [0.0, 7.708, -0.681], [-3.854, 3.854, -0.681], [-3.854, 9.634, 0.681], [0.0, 1.927, 0.681], [0.0, 5.781, 0.681], [0.0, 9.634, 0.681], [-3.854, 5.781, 0.681], [-1.927, 5.781, 2.044], [-1.927, 9.634, 2.044], [-5.781, 5.781, 2.044], [1.927, 5.781, 2.044], [-1.927, 1.927, 2.044], [-1.927, 7.708, 3.406], [-5.781, 3.854, 3.406], [1.927, 3.854, 3.406], [1.927, 7.708, 3.406], [-1.927, 3.854, 3.406], [0.0, 3.854, 4.769], [0.0, 7.708, 4.769], [-3.854, 3.854, 4.769], [-3.854, 7.708, 4.769], [-3.854, 11.561, 4.769], [0.021, 5.756, 6.141], [-0.031, 9.639, 6.094], [-3.851, 5.779, 6.13], [-3.87, 9.651, 6.141], [0.025, 1.928, 6.142], [-1.958, 1.895, 7.419], [-1.916, 5.74, 7.49], [-1.934, 9.697, 7.493], [1.933, 5.76, 7.548], [-5.747, 5.801, 7.542], [-1.927, 7.726, 8.738], [-1.996, 3.758, 8.811], [1.793, 7.731, 8.836], [-5.716, 3.896, 8.938], [-5.68, 7.705, 8.985], [-0.076, 0.058, 10.031], [-0.042, 3.786, 10.109], [-3.652, 7.513, 10.326], [-0.169, 7.869, 10.31], [-3.751, 3.821, 10.487], [-0.703, 5.667, 11.341], [0.191, 2.102, 11.8], [-2.972, 9.39, 11.824], [-2.872, 5.876, 12.106], [-0.524, 9.647, 12.207], [3.468, 7.519, 12.4], [1.031, 7.935, 12.739], [-5.302, 6.0, 12.811], [-3.388, 3.858, 13.145], [2.24, 5.712, 13.274], [-1.557, 2.145, 13.387], [-3.893, 7.879, 13.563], [-0.051, 5.882, 13.537], [-5.678, 3.904, 13.872], [-1.974, 9.258, 14.166], [0.129, 3.646, 14.23], [-2.048, 6.746, 14.604], [-0.049, 0.998, 14.762], [-2.014, 4.342, 15.029], [-0.036, 8.249, 15.023], [-4.014, 10.153, 15.116], [-5.822, 6.312, 15.222], [-4.328, 4.405, 15.707], [1.307, 6.336, 15.701], [-4.681, 8.191, 16.196], [-2.786, 2.4, 16.16], [-3.204, 6.273, 16.644], [2.481, 8.188, 16.683], [-1.355, 10.112, 16.593], [0.604, 4.33, 16.72], [-1.327, 7.757, 17.127], [0.488, 1.951, 17.192], [-3.373, 10.921, 17.62], [-1.393, 5.175, 17.605], [-3.373, 8.552, 18.214], [-1.518, 2.757, 18.178], [-5.364, 4.716, 18.088], [0.446, 6.62, 18.193], [-3.948, 2.791, 18.65], [1.929, 4.734, 18.69], [-4.302, 6.572, 19.106], [1.548, 8.507, 19.144], [-2.764, 4.722, 19.504], [3.012, 6.654, 19.628], [-0.776, 8.531, 19.753], [1.08, 2.759, 19.707], [-0.822, 6.109, 20.142], [-6.573, 4.235, 20.128]]}, "structure_relaxed_in_r2scan": {"lattice_angstrom": [[3.854, 7.707, 0.0], [-7.707, 3.854, 0.0], [-0.537, 4.929, 34.721]], "species": ["Si", "Si", "Ir", "Ir", "Ir", "Ir", "Si", "Si", "Si", "Si", "Ir", "Ir", "Ir", "Si", "Si", "Si", "Ir", "P", "P", "P", "P", "P", "Ga", "Ga", "Ga", "Ga", "Ga", "P", "P", "P", "P", "P", "Ga", "Ga", "Ga", "Ga", "Ga", "P", "P", "P", "P", "P", "Ga", "Ga", "Ga", "Ga", "Ga", "P", "P", "P", "P", "P", "Ga", "Ga", "Ga", "Ga", "Ga", "P", "P", "P", "P", "P", "Ga", "Ga", "Ga", "Ga", "Ga", "P", "P", "P", "P", "P", "Ga", "Ga", "Ga", "Ga", "Ga", "P", "P", "P", "P", "P", "Ga", "Ga", "Ga", "Ga", "Ga", "P", "P", "P", "P", "P", "Ga", "Ga", "Ga", "Ga", "Ga", "P", "P", "P", "Ir", "Ir", "Ir", "Si", "Si", "Si", "Si", "Ir", "Ir", "Ir", "Ir", "Si", "Si", "Si", "Si", "Ir", "Ir", "Ir", "Ir", "Si", "Si", "Si", "Si", "Ir", "Ir", "Ir", "Ir", "Si", "Si", "Si", "Si", "Ir", "Ir", "Ir", "Ir", "Si", "Si", "Si", "Si", "Ir", "Ir", "Ir", "Ir", "Si", "Si"], "cartesian_positions_angstrom": [[-2.442, 4.671, -13.993], [-4.358, 10.312, -13.969], [-2.453, 2.281, -13.796], [-4.251, 7.938, -13.556], [-0.457, 6.016, -13.475], [-6.294, 3.959, -13.357], [1.149, 4.2, -13.123], [-0.87, 9.791, -12.957], [1.009, 7.927, -12.875], [-4.861, 5.743, -12.882], [0.029, 2.384, -12.41], [-3.518, 4.054, -11.84], [1.985, 6.102, -11.873], [-1.162, 4.314, -11.761], [-3.747, 11.376, -11.476], [-3.053, 7.751, -11.494], [-0.686, 7.844, -11.322], [-3.706, 5.826, -10.284], [-3.89, 2.148, -10.318], [-0.12, 5.783, -10.295], [0.061, 1.672, -10.209], [-3.775, 9.487, -10.187], [-1.96, 1.904, -8.948], [-5.671, 5.787, -8.923], [1.881, 5.713, -8.903], [-1.797, 9.723, -8.781], [-1.946, 5.821, -8.725], [1.915, 7.682, -7.565], [-5.78, 7.678, -7.514], [-1.909, 3.814, -7.503], [-1.913, 7.769, -7.447], [-5.755, 3.924, -7.458], [0.03, 7.705, -6.125], [-3.824, 3.852, -6.118], [-3.859, 7.718, -6.124], [-0.015, 0.004, -6.148], [0.005, 3.844, -6.133], [-3.854, 1.927, -4.769], [-3.854, 5.781, -4.769], [-3.854, 9.634, -4.769], [0.0, 1.927, -4.769], [0.0, 5.781, -4.769], [1.927, 5.781, -3.406], [-1.927, 1.927, -3.406], [-1.927, 5.781, -3.406], [-1.927, 9.634, -3.406], [-5.781, 5.781, -3.406], [1.927, 7.708, -2.044], [-1.927, 3.854, -2.044], [-1.927, 7.708, -2.044], [-5.781, 3.854, -2.044], [1.927, 3.854, -2.044], [-3.854, 7.708, -0.681], [0.0, 0.0, -0.681], [0.0, 3.854, -0.681], [0.0, 7.708, -0.681], [-3.854, 3.854, -0.681], [-3.854, 9.634, 0.681], [0.0, 1.927, 0.681], [0.0, 5.781, 0.681], [0.0, 9.634, 0.681], [-3.854, 5.781, 0.681], [-1.927, 5.781, 2.044], [-1.927, 9.634, 2.044], [-5.781, 5.781, 2.044], [1.927, 5.781, 2.044], [-1.927, 1.927, 2.044], [-1.927, 7.708, 3.406], [-5.781, 3.854, 3.406], [1.927, 3.854, 3.406], [1.927, 7.708, 3.406], [-1.927, 3.854, 3.406], [0.0, 3.854, 4.769], [0.0, 7.708, 4.769], [-3.854, 3.854, 4.769], [-3.854, 7.708, 4.769], [-3.854, 11.561, 4.769], [0.02, 5.756, 6.141], [-0.033, 9.639, 6.097], [-3.853, 5.778, 6.136], [-3.868, 9.651, 6.14], [0.02, 1.924, 6.143], [-1.962, 1.897, 7.423], [-1.914, 5.725, 7.488], [-1.939, 9.69, 7.491], [1.936, 5.761, 7.543], [-5.757, 5.793, 7.544], [-1.92, 7.715, 8.735], [-1.998, 3.754, 8.826], [1.79, 7.73, 8.844], [-5.724, 3.882, 8.95], [-5.697, 7.701, 8.979], [-0.083, 0.104, 10.05], [-0.05, 3.787, 10.125], [-3.664, 7.477, 10.285], [-0.169, 7.838, 10.295], [-3.772, 3.82, 10.467], [-0.688, 5.667, 11.378], [0.2, 2.101, 11.795], [-2.996, 9.248, 11.876], [-2.895, 5.879, 12.102], [-0.525, 9.583, 12.218], [3.492, 7.432, 12.415], [1.052, 7.866, 12.674], [-5.28, 5.976, 12.83], [-3.395, 3.83, 13.08], [2.345, 5.654, 13.321], [-1.595, 2.082, 13.341], [-3.885, 7.8, 13.767], [0.071, 5.816, 13.59], [-5.661, 3.881, 13.834], [-1.974, 9.262, 14.19], [0.113, 3.543, 14.118], [-1.888, 6.751, 14.582], [-0.075, 0.976, 14.782], [-2.013, 4.342, 14.917], [0.022, 8.304, 14.954], [-3.959, 10.159, 15.228], [-5.879, 6.26, 15.232], [-4.308, 4.39, 15.643], [1.342, 6.412, 15.717], [-4.819, 8.175, 16.153], [-2.718, 2.449, 16.17], [-3.212, 6.327, 16.481], [2.467, 8.224, 16.761], [-1.267, 10.139, 16.657], [0.5, 4.4, 16.589], [-1.353, 7.78, 17.052], [0.458, 2.042, 17.205], [-3.289, 11.024, 17.588], [-1.47, 5.228, 17.592], [-3.452, 8.64, 18.006], [-1.495, 2.837, 18.263], [-5.332, 4.832, 18.034], [0.388, 6.678, 18.165], [-3.926, 2.888, 18.665], [1.842, 4.78, 18.595], [-4.294, 6.711, 19.067], [1.464, 8.574, 19.13], [-2.802, 4.817, 19.546], [2.979, 6.754, 19.473], [-0.845, 8.628, 19.721], [1.088, 2.837, 19.754], [-0.871, 6.204, 20.098], [-6.599, 4.321, 20.053]]}}, {"contact_face": "(001)", "contact_strains_percent": [5.9, -6.7], "area_angstrom2": 89.1, "formula": "Ga50Ir58P53Si50", "electron_barrier_eV": 1.22, "hole_barrier_eV": 1.02, "interface_energy_J_per_m2": 1.74, "k_mesh": [4, 4, 1], "largest_force_eV_per_angstrom": 0.084, "relaxation_settled": true, "thickest_mixed_layer_angstrom": 0.2, "contact_atoms": 108, "contact_atoms_over_3.6_angstrom_from_the_semiconductors": 70, "structure_from_the_learned_potential": {"lattice_angstrom": [[3.854, 7.707, 0.0], [-7.707, 7.707, 0.0], [-0.895, -4.519, 40.282]], "species": ["Ir", "Ir", "Ir", "Ir", "Ir", "Si", "Si", "Si", "Si", "Si", "Si", "Si", "Si", "Si", "Si", "Ir", "Ir", "Ir", "Ir", "Ir", "Ir", "Ir", "Ir", "Ga", "Ir", "P", "P", "P", "P", "P", "P", "Ga", "Ga", "Ga", "Ga", "Ga", "Ga", "P", "P", "P", "P", "P", "P", "Ga", "Ga", "Ga", "Ga", "Ga", "Ga", "P", "P", "P", "P", "P", "P", "Ga", "Ga", "Ga", "Ga", "Ga", "Ga", "P", "P", "P", "P", "P", "P", "Ga", "Ga", "Ga", "Ga", "Ga", "Ga", "P", "P", "P", "P", "P", "P", "Ga", "Ga", "Ga", "Ga", "Ga", "Ga", "P", "P", "P", "P", "P", "P", "Ga", "Ga", "Ga", "Ga", "Ga", "Ga", "P", "P", "P", "P", "P", "P", "Ga", "Ga", "Ga", "Ga", "Ga", "Ga", "P", "P", "P", "P", "P", "P", "Ga", "Ga", "Ga", "Ga", "Ga", "Ga", "P", "P", "P", "P", "P", "Ga", "Ir", "Ir", "Ir", "Ir", "Ir", "Ir", "Ir", "Ir", "Ir", "Si", "Si", "Si", "Si", "Si", "Si", "Si", "Si", "Si", "Si", "Ir", "Ir", "Ir", "Ir", "Ir", "Ir", "Ir", "Ir", "Ir", "Ir", "Si", "Si", "Si", "Si", "Si", "Si", "Si", "Si", "Si", "Si", "Ir", "Ir", "Ir", "Ir", "Ir", "Ir", "Ir", "Ir", "Ir", "Ir", "Si", "Si", "Si", "Si", "Si", "Si", "Si", "Si", "Si", "Si", "Ir", "Ir", "Ir", "Ir", "Ir", "Ir", "Ir", "Ir", "Ir", "Ir", "Si", "Si", "Si", "Si", "Si", "Si", "Si", "Si", "Si", "Si", "Ir", "Ir", "Ir", "Ir", "Ir"], "cartesian_positions_angstrom": [[-3.369, 12.715, -14.747], [-1.018, 8.081, -14.652], [-1.89, 1.933, -14.678], [-4.276, 6.528, -14.691], [1.295, 3.447, -14.575], [-3.301, 8.579, -13.934], [-6.518, 7.304, -13.949], [-0.248, 10.336, -13.892], [2.159, 5.605, -13.755], [-1.003, 4.11, -13.72], [-3.43, 5.076, -13.106], [-2.534, 11.236, -12.979], [2.66, 8.241, -12.977], [-0.144, 6.54, -12.861], [-5.576, 9.646, -12.832], [-2.009, 13.44, -12.263], [0.387, 8.775, -12.186], [-4.534, 11.736, -11.935], [0.252, 3.121, -11.894], [-4.201, 7.943, -11.834], [-0.544, 11.278, -11.643], [-7.105, 7.988, -11.604], [1.959, 6.502, -11.516], [-1.826, 7.91, -11.626], [-1.807, 5.397, -11.431], [0.366, 5.041, -10.695], [-3.65, 13.579, -10.552], [-4.171, 5.7, -10.562], [-4.003, 9.849, -10.457], [0.084, 9.671, -10.129], [-0.024, 1.836, -10.035], [-2.031, 9.71, -9.016], [-1.885, 5.706, -8.947], [1.898, 5.793, -8.926], [-5.736, 9.661, -8.852], [-1.922, 1.923, -8.72], [-1.961, 13.487, -8.764], [-1.966, 7.701, -7.624], [-5.726, 11.602, -7.516], [1.891, 7.663, -7.459], [-1.934, 11.526, -7.486], [-5.763, 7.733, -7.471], [-1.904, 3.886, -7.444], [0.001, -0.007, -6.122], [0.053, 3.87, -6.126], [-0.068, 7.701, -6.147], [-3.856, 3.859, -6.115], [-3.828, 7.692, -6.139], [-3.844, 11.57, -6.113], [0.0, 1.927, -4.769], [0.0, 5.781, -4.769], [0.0, 9.634, -4.769], [-3.854, 5.781, -4.769], [-3.854, 9.634, -4.769], [-3.854, 13.488, -4.769], [-5.781, 5.781, -3.406], [-5.781, 9.634, -3.406], [1.927, 5.781, -3.406], [-1.927, 1.927, -3.406], [-1.927, 5.781, -3.406], [-1.927, 9.634, -3.406], [-5.781, 7.708, -2.044], [1.927, 3.854, -2.044], [1.927, 7.708, -2.044], [-1.927, 3.854, -2.044], [-1.927, 7.708, -2.044], [-1.927, 11.561, -2.044], [-3.854, 3.854, -0.681], [-3.854, 7.708, -0.681], [-3.854, 11.561, -0.681], [0.0, 0.0, -0.681], [0.0, 3.854, -0.681], [0.0, 7.708, -0.681], [-3.854, 5.781, 0.681], [-3.854, 9.634, 0.681], [-3.854, 13.488, 0.681], [0.0, 1.927, 0.681], [0.0, 5.781, 0.681], [0.0, 9.634, 0.681], [1.927, 9.634, 2.044], [-1.927, 5.781, 2.044], [-1.927, 9.634, 2.044], [-5.781, 5.781, 2.044], [-5.781, 9.634, 2.044], [1.927, 5.781, 2.044], [-1.927, 3.854, 3.406], [-1.927, 7.708, 3.406], [-1.927, 11.561, 3.406], [-5.781, 7.708, 3.406], [1.927, 3.854, 3.406], [1.927, 7.708, 3.406], [0.0, 0.0, 4.769], [0.0, 3.854, 4.769], [0.0, 7.708, 4.769], [-3.854, 3.854, 4.769], [-3.854, 7.708, 4.769], [-3.854, 11.561, 4.769], [0.011, 1.896, 6.129], [0.004, 5.791, 6.103], [-0.037, 9.627, 6.138], [-3.913, 5.8, 6.149], [-3.86, 9.632, 6.161], [-3.775, 13.497, 6.134], [1.975, 5.814, 7.388], [-1.948, 5.843, 7.414], [1.918, 9.55, 7.443], [-5.79, 9.514, 7.528], [-1.944, 9.722, 7.552], [-5.78, 5.807, 7.652], [-5.776, 11.558, 8.667], [-2.038, 3.842, 8.65], [-1.929, 7.758, 8.826], [2.052, 7.647, 8.87], [-1.888, 11.6, 9.08], [-5.744, 7.692, 9.127], [-0.075, 3.984, 9.788], [0.066, 7.744, 10.056], [-4.016, 11.482, 10.198], [-3.605, 4.013, 10.41], [-3.668, 7.472, 10.454], [-3.868, 15.383, 10.566], [-0.726, 5.743, 11.341], [-3.154, 9.566, 11.768], [0.238, 2.936, 11.832], [0.644, 9.844, 11.908], [-4.777, 12.846, 11.967], [-5.353, 5.741, 12.12], [-2.952, 5.766, 12.231], [-0.959, 1.111, 12.542], [0.025, 7.583, 12.584], [-5.191, 10.586, 12.607], [0.844, 4.983, 12.987], [-4.432, 8.042, 12.998], [-3.448, 14.219, 13.126], [-1.764, 3.549, 13.194], [-1.319, 9.887, 13.268], [-6.553, 8.862, 13.796], [-4.034, 4.166, 13.853], [1.878, 7.218, 13.967], [-1.208, 5.874, 13.97], [-3.405, 10.518, 14.084], [-3.545, 6.72, 14.712], [-5.857, 11.306, 14.848], [-0.488, 8.287, 14.894], [-1.23, 2.007, 14.876], [-2.801, 12.989, 15.0], [-5.742, 7.444, 15.603], [2.584, 5.799, 15.67], [0.371, 10.46, 15.683], [-2.771, 8.92, 15.693], [-0.393, 4.329, 15.69], [1.504, 8.136, 16.262], [-4.573, 5.108, 16.118], [0.738, 1.99, 16.168], [-1.643, 6.601, 16.208], [-3.885, 11.259, 16.267], [-3.897, 15.151, 16.998], [-2.345, 4.355, 17.072], [-4.696, 9.002, 17.093], [0.662, 5.92, 17.094], [-1.59, 10.541, 17.041], [-4.646, 12.736, 18.015], [0.776, 9.642, 17.989], [-5.373, 6.554, 17.901], [0.008, 3.467, 17.95], [-2.334, 8.099, 17.99], [-2.314, 12.033, 18.77], [-0.794, 1.229, 18.77], [-3.126, 5.853, 18.78], [-5.442, 10.486, 18.796], [-0.039, 7.4, 18.819], [-3.47, 14.343, 19.312], [-1.949, 3.547, 19.358], [-4.312, 8.156, 19.36], [1.093, 5.078, 19.384], [-1.192, 9.707, 19.353], [1.949, 7.322, 20.179], [-0.375, 11.948, 20.178], [-6.565, 8.879, 20.181], [-1.171, 5.788, 20.179], [-3.465, 10.415, 20.154], [-2.744, 12.846, 21.069], [-1.215, 2.048, 21.07], [-3.55, 6.684, 21.082], [-5.85, 11.316, 21.116], [-0.435, 8.231, 21.118], [2.725, 5.88, 21.945], [0.37, 10.477, 21.932], [-5.85, 7.367, 21.916], [-0.434, 4.294, 21.937], [-2.726, 8.934, 21.905], [1.548, 8.183, 22.496], [-4.641, 5.083, 22.472], [0.717, 1.972, 22.471], [-1.595, 6.598, 22.462], [-3.883, 11.249, 22.458], [-3.908, 15.17, 23.39], [-2.388, 4.371, 23.332], [-4.701, 9.0, 23.272], [0.728, 5.94, 23.257], [-1.607, 10.553, 23.275], [-4.624, 12.719, 24.254], [0.78, 9.674, 24.262], [-5.406, 6.584, 24.201], [-0.006, 3.466, 24.184], [-2.31, 8.06, 24.164], [-2.333, 12.072, 25.005], [-0.767, 1.24, 25.164], [-3.178, 5.822, 25.098], [-5.533, 10.47, 25.016], [0.009, 7.458, 24.995]]}, "structure_relaxed_in_r2scan": {"lattice_angstrom": [[3.854, 7.707, 0.0], [-7.707, 7.707, 0.0], [-0.939, -4.521, 40.178]], "species": ["Ir", "Ir", "Ir", "Ir", "Ir", "Si", "Si", "Si", "Si", "Si", "Si", "Si", "Si", "Si", "Si", "Ir", "Ir", "Ir", "Ir", "Ir", "Ir", "Ir", "Ir", "Ga", "Ir", "P", "P", "P", "P", "P", "P", "Ga", "Ga", "Ga", "Ga", "Ga", "Ga", "P", "P", "P", "P", "P", "P", "Ga", "Ga", "Ga", "Ga", "Ga", "Ga", "P", "P", "P", "P", "P", "P", "Ga", "Ga", "Ga", "Ga", "Ga", "Ga", "P", "P", "P", "P", "P", "P", "Ga", "Ga", "Ga", "Ga", "Ga", "Ga", "P", "P", "P", "P", "P", "P", "Ga", "Ga", "Ga", "Ga", "Ga", "Ga", "P", "P", "P", "P", "P", "P", "Ga", "Ga", "Ga", "Ga", "Ga", "Ga", "P", "P", "P", "P", "P", "P", "Ga", "Ga", "Ga", "Ga", "Ga", "Ga", "P", "P", "P", "P", "P", "P", "Ga", "Ga", "Ga", "Ga", "Ga", "Ga", "P", "P", "P", "P", "P", "Ga", "Ir", "Ir", "Ir", "Ir", "Ir", "Ir", "Ir", "Ir", "Ir", "Si", "Si", "Si", "Si", "Si", "Si", "Si", "Si", "Si", "Si", "Ir", "Ir", "Ir", "Ir", "Ir", "Ir", "Ir", "Ir", "Ir", "Ir", "Si", "Si", "Si", "Si", "Si", "Si", "Si", "Si", "Si", "Si", "Ir", "Ir", "Ir", "Ir", "Ir", "Ir", "Ir", "Ir", "Ir", "Ir", "Si", "Si", "Si", "Si", "Si", "Si", "Si", "Si", "Si", "Si", "Ir", "Ir", "Ir", "Ir", "Ir", "Ir", "Ir", "Ir", "Ir", "Ir", "Si", "Si", "Si", "Si", "Si", "Si", "Si", "Si", "Si", "Si", "Ir", "Ir", "Ir", "Ir", "Ir"], "cartesian_positions_angstrom": [[-3.275, 12.714, -14.683], [-0.989, 8.03, -14.603], [-1.788, 1.938, -14.667], [-4.16, 6.538, -14.662], [1.315, 3.409, -14.562], [-3.243, 8.611, -13.888], [-6.47, 7.307, -13.993], [-0.185, 10.312, -13.869], [2.242, 5.543, -13.742], [-0.943, 4.17, -13.875], [-3.324, 5.055, -13.102], [-2.47, 11.252, -12.919], [2.71, 8.173, -13.01], [-0.059, 6.551, -12.865], [-5.548, 9.61, -12.816], [-1.868, 13.484, -12.284], [0.532, 8.804, -12.159], [-4.499, 11.622, -11.925], [0.109, 3.074, -11.986], [-4.069, 7.917, -11.774], [-0.487, 11.265, -11.623], [-7.059, 8.007, -11.62], [2.013, 6.454, -11.502], [-1.694, 7.984, -11.606], [-1.76, 5.485, -11.397], [0.384, 4.992, -10.739], [-3.552, 13.58, -10.595], [-4.112, 5.654, -10.504], [-3.978, 9.823, -10.421], [0.024, 9.624, -10.086], [-0.029, 1.843, -10.045], [-2.074, 9.716, -8.959], [-1.899, 5.744, -8.931], [1.891, 5.773, -8.936], [-5.749, 9.658, -8.857], [-1.93, 1.896, -8.741], [-1.949, 13.498, -8.78], [-1.98, 7.714, -7.591], [-5.72, 11.597, -7.515], [1.887, 7.651, -7.47], [-1.922, 11.549, -7.476], [-5.777, 7.735, -7.474], [-1.903, 3.877, -7.478], [-0.008, -0.011, -6.129], [0.042, 3.868, -6.14], [-0.063, 7.7, -6.151], [-3.841, 3.86, -6.123], [-3.853, 7.694, -6.134], [-3.836, 11.571, -6.115], [0.0, 1.927, -4.769], [0.0, 5.781, -4.769], [0.0, 9.634, -4.769], [-3.854, 5.781, -4.769], [-3.854, 9.634, -4.769], [-3.854, 13.488, -4.769], [-5.781, 5.781, -3.406], [-5.781, 9.634, -3.406], [1.927, 5.781, -3.406], [-1.927, 1.927, -3.406], [-1.927, 5.781, -3.406], [-1.927, 9.634, -3.406], [-5.781, 7.708, -2.044], [1.927, 3.854, -2.044], [1.927, 7.708, -2.044], [-1.927, 3.854, -2.044], [-1.927, 7.708, -2.044], [-1.927, 11.561, -2.044], [-3.854, 3.854, -0.681], [-3.854, 7.708, -0.681], [-3.854, 11.561, -0.681], [0.0, 0.0, -0.681], [0.0, 3.854, -0.681], [0.0, 7.708, -0.681], [-3.854, 5.781, 0.681], [-3.854, 9.634, 0.681], [-3.854, 13.488, 0.681], [0.0, 1.927, 0.681], [0.0, 5.781, 0.681], [0.0, 9.634, 0.681], [1.927, 9.634, 2.044], [-1.927, 5.781, 2.044], [-1.927, 9.634, 2.044], [-5.781, 5.781, 2.044], [-5.781, 9.634, 2.044], [1.927, 5.781, 2.044], [-1.927, 3.854, 3.406], [-1.927, 7.708, 3.406], [-1.927, 11.561, 3.406], [-5.781, 7.708, 3.406], [1.927, 3.854, 3.406], [1.927, 7.708, 3.406], [0.0, 0.0, 4.769], [0.0, 3.854, 4.769], [0.0, 7.708, 4.769], [-3.854, 3.854, 4.769], [-3.854, 7.708, 4.769], [-3.854, 11.561, 4.769], [0.008, 1.904, 6.124], [0.006, 5.793, 6.108], [-0.04, 9.626, 6.137], [-3.901, 5.797, 6.143], [-3.863, 9.632, 6.148], [-3.781, 13.496, 6.128], [1.976, 5.815, 7.398], [-1.945, 5.838, 7.427], [1.918, 9.565, 7.44], [-5.79, 9.517, 7.519], [-1.958, 9.715, 7.548], [-5.777, 5.806, 7.633], [-5.78, 11.562, 8.666], [-2.048, 3.843, 8.668], [-1.935, 7.76, 8.839], [2.064, 7.661, 8.865], [-1.901, 11.597, 9.052], [-5.74, 7.69, 9.104], [-0.072, 3.987, 9.796], [0.078, 7.73, 10.043], [-4.013, 11.469, 10.183], [-3.65, 3.987, 10.415], [-3.688, 7.485, 10.46], [-3.85, 15.379, 10.56], [-0.696, 5.753, 11.334], [-3.169, 9.603, 11.752], [0.272, 2.894, 11.798], [0.66, 9.824, 11.906], [-4.775, 12.87, 11.94], [-5.296, 5.689, 12.123], [-2.891, 5.778, 12.218], [-0.895, 1.078, 12.591], [0.051, 7.568, 12.587], [-5.166, 10.609, 12.581], [0.853, 4.979, 12.982], [-4.406, 8.029, 12.956], [-3.393, 14.206, 13.096], [-1.723, 3.515, 13.194], [-1.318, 9.866, 13.245], [-6.504, 8.868, 13.815], [-3.997, 4.134, 13.86], [1.871, 7.221, 14.007], [-1.196, 5.852, 13.972], [-3.37, 10.533, 14.078], [-3.508, 6.762, 14.701], [-5.826, 11.284, 14.851], [-0.45, 8.235, 14.905], [-1.217, 2.026, 14.925], [-2.755, 12.98, 15.006], [-5.709, 7.422, 15.572], [2.597, 5.769, 15.666], [0.357, 10.413, 15.67], [-2.703, 8.95, 15.681], [-0.32, 4.338, 15.66], [1.53, 8.119, 16.282], [-4.498, 5.111, 16.093], [0.771, 1.971, 16.165], [-1.642, 6.581, 16.208], [-3.859, 11.266, 16.27], [-3.862, 15.126, 16.983], [-2.302, 4.313, 17.028], [-4.654, 8.988, 17.055], [0.678, 5.923, 17.09], [-1.561, 10.559, 17.06], [-4.629, 12.732, 18.044], [0.796, 9.642, 18.002], [-5.343, 6.551, 17.871], [0.035, 3.46, 17.915], [-2.322, 8.098, 17.978], [-2.287, 12.041, 18.756], [-0.765, 1.228, 18.723], [-3.116, 5.846, 18.726], [-5.427, 10.488, 18.749], [-0.037, 7.402, 18.795], [-3.421, 14.354, 19.294], [-1.896, 3.56, 19.325], [-4.303, 8.161, 19.332], [1.072, 5.073, 19.372], [-1.183, 9.707, 19.347], [1.969, 7.322, 20.114], [-0.341, 11.96, 20.145], [-6.546, 8.897, 20.149], [-1.189, 5.81, 20.147], [-3.458, 10.419, 20.1], [-2.706, 12.816, 21.049], [-1.182, 2.01, 21.016], [-3.525, 6.675, 21.025], [-5.839, 11.304, 21.068], [-0.416, 8.209, 21.092], [2.77, 5.863, 21.851], [0.419, 10.462, 21.858], [-5.834, 7.343, 21.847], [-0.459, 4.264, 21.858], [-2.702, 8.93, 21.839], [1.571, 8.154, 22.448], [-4.596, 5.078, 22.449], [0.747, 1.973, 22.423], [-1.587, 6.587, 22.439], [-3.873, 11.216, 22.428], [-3.887, 15.154, 23.298], [-2.382, 4.361, 23.28], [-4.686, 8.968, 23.201], [0.74, 5.907, 23.136], [-1.566, 10.552, 23.188], [-4.61, 12.702, 24.152], [0.8, 9.64, 24.177], [-5.392, 6.608, 24.148], [-0.011, 3.515, 24.107], [-2.3, 8.095, 24.095], [-2.297, 12.07, 24.93], [-0.654, 1.282, 25.046], [-3.145, 5.816, 25.061], [-5.576, 10.426, 24.927], [-0.015, 7.415, 24.891]]}}], "notes_on_the_results": {"notes": ["in cells 1, 2 and 3 the two interfaces together are rich in the semiconductor's anions, as the search could choose among a face's endings and add atoms; a real contact with fewer to draw on could have another barrier", "the chemical potentials given are in the middle of the range that the two crystals allow; the search could add or remove atoms at those, as if from a reservoir, and the interface energy includes what that gained; had the two crystals been their only source, with pure elements left over, the same cells would give about 2.2 J/m², or less if those elements reacted in turn", "the learned potential has this contact's own cell up to 5% from r²SCAN's, so its choice of cells, and the strain energy that the interface energy rests on, are less sure"]}, "run_times": ["structure search with the learned potential PET-MAD, 5 runs (145 to 211 atoms): 832 to 1,684 s each on 16 vCPUs (AMD EPYC).", "r²SCAN relaxation in our DFT code, 4 runs (145 to 211 atoms): 252 to 2,422 s each on 16 vCPUs (AMD EPYC, Intel Xeon).", "r²SCAN single point in our DFT code (190 atoms): 1,663 s on 16 vCPUs (Intel Xeon).", "r²SCAN single point in our DFT code, 2 runs (145 to 178 atoms): 299 to 536 s each on 16 vCPUs (AMD EPYC, Intel Xeon).", "r²SCAN single point in our DFT code (211 atoms): 178 s on 60 vCPUs (AMD EPYC)."]}